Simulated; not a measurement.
{"pair": "Ag–Os", "atomic_numbers": [47, 76], "series": ["Short-range repulsion between Ag and another atom", "Short-range repulsion between Os and another atom"], "about": "The energy of two neutral atoms as they're pushed together, over that of the separate atoms in the same method. It sets how an ion scatters and slows in plasma etching, sputtering and implantation. Each value is that of the lowest electronic state found with the nuclei at rest. A real collision can be too fast to stay in that state, and can eject electrons, and in a solid the neighbours change the last few eV.", "method": "All-electron calculations in PySCF, spin-unrestricted, with scalar relativity (spin-free X2C), Gaussian nuclei, density fitting and no spin–orbit coupling. The basis is Dyall's uncontracted all-electron triple-zeta one, to which we added even-tempered diffuse functions, and d and f functions in its gaps. It has no counterpoise correction. Of the functionals, r²SCAN is the main one, and only ωB97M-V has a term for dispersion.", "search": "At each distance r²SCAN searched the spins and the numbers of filled σ, π, δ and φ orbitals, in the like double-zeta basis, with real orbitals and the symmetry C2v. It moved one electron at a time, tried the neighbouring distances' configurations and orbitals, and tried opposite spins on the two atoms. The other methods ranked up to twelve of its configurations within 2 eV of its lowest, in that basis. Its own lowest few and each of theirs were then run in the triple-zeta basis, where each method gives its lowest. They all start from r²SCAN's orbitals, so they can miss a state that it puts higher or lacks, as where Hartree–Fock would part the two spins further, or slide into another of the same symmetry. No solution's stability was tested, so one may be a saddle point, and too high. For each free atom, up to eight within 2 eV were run in every method. A d-block atom was also run from every high-spin filling of its s and d orbitals, and of their hybrids. Under about 100 eV, Hartree–Fock then made a like search of its own for the pair, and gives the lower of its two results. MP2 and CCSD(T) weren't run on that search's states.", "correlated_methods": "CCSD(T) is unrestricted MP2 in the triple-zeta basis, plus the difference between CCSD(T) and MP2 in the double-zeta one, without its highest empty orbitals. For the pair it's the lowest over the configurations that are lowest in r²SCAN, ωB97M-V or MP2. A run with an amplitude over 0.6 has broken down, and isn't counted, for the pair or for an atom. CCSD(T) also needs the same Hartree–Fock determinant in both bases. So under 100 eV it isn't given where a jump in the difference between their MP2 correlation energies suggests otherwise, as at about 0.2% of points. MP2 and CCSD(T) correlate the outer 19 of the 123 electrons, and are given only at distances where a gap still lies between those and the rest. In MP2 tests of four heavy pairs that freeze shallow shells, that raised the repulsion by up to 4% at 20 to 110 eV, and by up to 16% at a few eV.", "formulas": "ZBL, Kr–C and Molière aren't calculations of this pair. They're the general screened Coulomb formulas that simulators of sputtering and implantation use, with the last two on Firsov's screening length, as in SDTrimSP's manual (Mutzke et al., report IPP 2019-02).", "numerical_checks": "A sample of 89 pairs was searched again, about twice as widely. Atoms with open d shells are the hardest to search, and there is one such atom in 39 of those pairs, and two in 14. Of the sample's 1845 distances, the second search was over 0.05 eV lower at 5 (at worst by 0.08 eV, for Mg–La at 2.2 Å, or 4% of its energy of 2.11 eV), and the first at 4 (at worst by 0.12 eV, for Br–Zr at 2 Å, or 7.1% of its energy of -1.67 eV). At 24 test geometries of 12 pairs, a much finer grid, exact integrals on the same density, and dropping fewer nearly dependent functions each moved r²SCAN's repulsion by at most 0.004 eV, and at most 0.7%.", "lab_check": "This sort of pair hasn't been checked against measurements, which we have only for pairs of noble gases. Pairs of noble gases missed our check against 26 curves of 14 pairs, which were fitted to the scattering of fast beams between 1954 and 1974, and mostly come from one review (Leonas, Sov. Phys. Usp. 15, 266 (1973)). At the middles of those curves, from 0.4 to 78 eV, r²SCAN's closest approach is off by a mean 5.4% (the mark was 5%, the signed mean is +3.7% and the worst 13%), CCSD(T)'s by 5.4% and the ZBL formula's by 9.7%. In its changes between pairs, of a mean 0.61 Å, r²SCAN is off by 21% (the mark was a third), with the right sign in 219 of the 222 over 0.1 Å.", "doubts": ["All the methods lack spin–orbit coupling, which is strong in Os. In rough tests of six pairs with W, Pt, Pb or Bi (smeared r²SCAN without spin, in the double-zeta basis), it raised the repulsion by 8 to 48% at 2 to 5 eV, and moved it by up to 5% near 35 eV, and by at most 0.6% over 200 eV. So the last few eV are probably too low, and the free atom's spin needn't be the real one's."], "free_atoms_in_r²SCAN": {"Ag": {"spin": 1, "highest_filled_level_eV": -4.94}, "Os": {"spin": 4, "highest_filled_level_eV": -5.02}}, "energies_eV": [{"distance_Å": 0.4, "r²SCAN": 7974.3, "LDA": 7953.5, "PBE0": 7969.2, "ωB97M-V": 7974.1, "Hartree–Fock": 7983.3, "MP2": 7981.0, "CCSD(T)": 7981.4, "ZBL": 8719.7, "Kr–C": 7642.6, "Molière": 9229.7}, {"distance_Å": 0.45, "r²SCAN": 5514.2, "LDA": 5498.3, "PBE0": 5510.4, "ωB97M-V": 5514.0, "Hartree–Fock": 5519.0, "ZBL": 6147.9, "Kr–C": 5323.1, "Molière": 6680.3}, {"distance_Å": 0.5, "r²SCAN": 3916.8, "LDA": 3903.6, "PBE0": 3914.1, "ωB97M-V": 3917.1, "Hartree–Fock": 3921.7, "ZBL": 4434.3, "Kr–C": 3791.7, "Molière": 4908.3}, {"distance_Å": 0.6, "r²SCAN": 2130.4, "LDA": 2121.1, "PBE0": 2129.1, "ωB97M-V": 2131.5, "Hartree–Fock": 2135.6, "ZBL": 2431.8, "Kr–C": 2028.7, "Molière": 2736.1}, {"distance_Å": 0.7, "r²SCAN": 1220.1, "LDA": 1212.6, "PBE0": 1219.3, "ωB97M-V": 1221.1, "Hartree–Fock": 1225.4, "ZBL": 1405.9, "Kr–C": 1144.6, "Molière": 1571.8}, {"distance_Å": 0.8, "r²SCAN": 710.3, "LDA": 704.8, "PBE0": 709.9, "ωB97M-V": 711.4, "Hartree–Fock": 714.7, "ZBL": 845.6, "Kr–C": 670.6, "Molière": 922.3}, {"distance_Å": 0.9, "r²SCAN": 422.8, "LDA": 418.6, "PBE0": 422.6, "ωB97M-V": 423.8, "Hartree–Fock": 426.3, "ZBL": 524.9, "Kr–C": 403.7, "Molière": 549.9}, {"distance_Å": 1.0, "r²SCAN": 258.5, "LDA": 255.0, "PBE0": 258.4, "ωB97M-V": 259.3, "Hartree–Fock": 261.7, "MP2": 260.5, "CCSD(T)": 260.9, "ZBL": 334.7, "Kr–C": 247.8, "Molière": 331.9}, {"distance_Å": 1.1, "r²SCAN": 161.6, "LDA": 158.5, "PBE0": 161.6, "ωB97M-V": 162.3, "Hartree–Fock": 165.1, "MP2": 162.8, "CCSD(T)": 163.6, "ZBL": 218.4, "Kr–C": 154.4, "Molière": 202.4}, {"distance_Å": 1.2, "r²SCAN": 102.6, "LDA": 99.71, "PBE0": 102.8, "ωB97M-V": 103.4, "Hartree–Fock": 106.5, "MP2": 103.5, "CCSD(T)": 104.3, "ZBL": 145.6, "Kr–C": 97.29, "Molière": 124.5}, {"distance_Å": 1.3, "r²SCAN": 65.67, "LDA": 62.91, "PBE0": 65.96, "ωB97M-V": 66.55, "Hartree–Fock": 70.26, "MP2": 66.2, "CCSD(T)": 67.24, "ZBL": 98.9, "Kr–C": 61.84, "Molière": 77.06}, {"distance_Å": 1.4, "r²SCAN": 42.02, "LDA": 39.49, "PBE0": 42.44, "ωB97M-V": 43.06, "Hartree–Fock": 47.02, "MP2": 42.35, "CCSD(T)": 43.4, "ZBL": 68.36, "Kr–C": 39.59, "Molière": 48.0}, {"distance_Å": 1.5, "r²SCAN": 26.89, "LDA": 24.57, "PBE0": 27.38, "ωB97M-V": 27.99, "Hartree–Fock": 31.84, "MP2": 27.34, "CCSD(T)": 28.17, "ZBL": 47.99, "Kr–C": 25.49, "Molière": 30.05}, {"distance_Å": 1.6, "r²SCAN": 17.23, "LDA": 15.06, "PBE0": 17.74, "ωB97M-V": 18.32, "Hartree–Fock": 21.96, "MP2": 17.76, "CCSD(T)": 18.4, "ZBL": 34.17, "Kr–C": 16.49, "Molière": 18.9}, {"distance_Å": 1.8, "r²SCAN": 6.332, "LDA": 4.892, "PBE0": 6.98, "ωB97M-V": 7.49, "Hartree–Fock": 9.763, "MP2": 7.148, "CCSD(T)": 7.606, "ZBL": 17.95, "Kr–C": 6.99, "Molière": 7.557}, {"distance_Å": 2.0, "r²SCAN": 1.385, "LDA": 0.288, "PBE0": 1.914, "ωB97M-V": 2.299, "Hartree–Fock": 4.303, "MP2": 1.924, "CCSD(T)": 2.232, "ZBL": 9.802, "Kr–C": 3.0, "Molière": 3.06}, {"distance_Å": 2.2, "r²SCAN": -0.696, "LDA": -1.576, "PBE0": -0.297, "ωB97M-V": -0.034, "Hartree–Fock": 1.763, "MP2": -0.292, "CCSD(T)": -0.085, "ZBL": 5.509, "Kr–C": 1.301, "Molière": 1.252}, {"distance_Å": 2.4, "r²SCAN": -1.418, "LDA": -2.148, "PBE0": -1.106, "ωB97M-V": -0.938, "Hartree–Fock": 0.55, "MP2": -1.048, "CCSD(T)": -0.912, "ZBL": 3.163, "Kr–C": 0.569, "Molière": 0.516}], "closest_approach": {"about": "The turning point of a head-on collision with that energy in the centre-of-mass frame, by interpolating each method's energies.", "values": [{"energy_eV": 1, "distance_Å": {"r²SCAN": 2.026, "LDA": 1.954, "PBE0": 2.062, "ωB97M-V": 2.089, "Hartree–Fock": 2.304, "MP2": 2.062, "CCSD(T)": 2.083, "ZBL": 2.833, "Kr–C": 2.263, "Molière": 2.251}, "formulas'_errors_in_%_of_r²SCAN's_distance": {"ZBL": 39.8, "Kr–C": 11.7, "Molière": 11.1}, "of_the_methods_but_Hartree–Fock": {"spread_in_%_of_r²SCAN's_distance": 6.7, "against_ZBL": "all stop the atoms closer together"}}, {"energy_eV": 3, "distance_Å": {"r²SCAN": 1.914, "LDA": 1.863, "PBE0": 1.941, "ωB97M-V": 1.962, "Hartree–Fock": 2.085, "MP2": 1.943, "CCSD(T)": 1.959, "ZBL": 2.419, "Kr–C": 2.0, "Molière": 2.004}, "formulas'_errors_in_%_of_r²SCAN's_distance": {"ZBL": 26.4, "Kr–C": 4.5, "Molière": 4.7}, "of_the_methods_but_Hartree–Fock": {"spread_in_%_of_r²SCAN's_distance": 5.1, "against_ZBL": "all stop the atoms closer together"}}, {"energy_eV": 10, "distance_Å": {"r²SCAN": 1.714, "LDA": 1.679, "PBE0": 1.727, "ωB97M-V": 1.739, "Hartree–Fock": 1.794, "MP2": 1.73, "CCSD(T)": 1.742, "ZBL": 1.993, "Kr–C": 1.716, "Molière": 1.739}, "formulas'_errors_in_%_of_r²SCAN's_distance": {"ZBL": 16.3, "Kr–C": 0.1, "Molière": 1.5}, "of_the_methods_but_Hartree–Fock": {"spread_in_%_of_r²SCAN's_distance": 3.6, "against_ZBL": "all stop the atoms closer together"}}, {"energy_eV": 30, "distance_Å": {"r²SCAN": 1.475, "LDA": 1.458, "PBE0": 1.479, "ωB97M-V": 1.484, "Hartree–Fock": 1.516, "MP2": 1.479, "CCSD(T)": 1.485, "ZBL": 1.639, "Kr–C": 1.463, "Molière": 1.5}, "formulas'_errors_in_%_of_r²SCAN's_distance": {"ZBL": 11.1, "Kr–C": -0.8, "Molière": 1.7}, "of_the_methods_but_Hartree–Fock": {"spread_in_%_of_r²SCAN's_distance": 1.8, "against_ZBL": "all stop the atoms closer together"}}, {"energy_eV": 100, "distance_Å": {"r²SCAN": 1.206, "LDA": 1.199, "PBE0": 1.206, "ωB97M-V": 1.207, "Hartree–Fock": 1.215, "MP2": 1.208, "CCSD(T)": 1.21, "ZBL": 1.297, "Kr–C": 1.194, "Molière": 1.245}, "formulas'_errors_in_%_of_r²SCAN's_distance": {"ZBL": 7.6, "Kr–C": -1.0, "Molière": 3.3}, "of_the_methods_but_Hartree–Fock": {"spread_in_%_of_r²SCAN's_distance": 0.8, "against_ZBL": "all stop the atoms closer together"}}, {"energy_eV": 300, "distance_Å": {"r²SCAN": 0.969, "LDA": 0.967, "PBE0": 0.969, "ωB97M-V": 0.97, "Hartree–Fock": 0.971, "ZBL": 1.025, "Kr–C": 0.96, "Molière": 1.02}, "formulas'_errors_in_%_of_r²SCAN's_distance": {"ZBL": 5.8, "Kr–C": -0.9, "Molière": 5.3}, "of_the_methods_but_Hartree–Fock": {"spread_in_%_of_r²SCAN's_distance": 0.3, "against_ZBL": "all stop the atoms closer together"}}, {"energy_eV": 1000, "distance_Å": {"r²SCAN": 0.736, "LDA": 0.735, "PBE0": 0.736, "ωB97M-V": 0.737, "Hartree–Fock": 0.737, "ZBL": 0.766, "Kr–C": 0.725, "Molière": 0.785}, "formulas'_errors_in_%_of_r²SCAN's_distance": {"ZBL": 4.1, "Kr–C": -1.6, "Molière": 6.5}, "of_the_methods_but_Hartree–Fock": {"spread_in_%_of_r²SCAN's_distance": 0.2, "against_ZBL": "all stop the atoms closer together"}}, {"energy_eV": 3000, "distance_Å": {"r²SCAN": 0.542, "LDA": 0.542, "PBE0": 0.542, "ωB97M-V": 0.542, "Hartree–Fock": 0.542, "ZBL": 0.564, "Kr–C": 0.536, "Molière": 0.584}, "formulas'_errors_in_%_of_r²SCAN's_distance": {"ZBL": 4.0, "Kr–C": -1.1, "Molière": 7.7}, "of_the_methods_but_Hartree–Fock": {"spread_in_%_of_r²SCAN's_distance": 0.1, "against_ZBL": "all stop the atoms closer together"}}]}, "momentum_transfer_cross_section": {"about": "The classical scattering integral of 1 − cos θ over the impact area, at that energy in the centre-of-mass frame, by our own quadrature. A calculated curve counts only where it's positive, so the pair's attraction is left out. The nuclear stopping is the energy that the moving atom loses to one at rest, integrated over the impact area, and so is that area times half its loss in a head-on collision. It's for the elements' mean masses, and leaves out electronic stopping.", "values": [{"energy_eV": 100, "area_Å²": {"r²SCAN": 5.2, "LDA": 5.13, "PBE0": 5.2, "ωB97M-V": 5.21, "MP2": 5.2, "CCSD(T)": 5.23, "ZBL": 6.07, "Kr–C": 5.05, "Molière": 5.43}, "formulas'_errors_in_%_of_r²SCAN's_area": {"ZBL": 16.7, "Kr–C": -2.7, "Molière": 4.5}, "nuclear_stopping": {"Ag on Os": {"energy_in_the_laboratory_eV": 157, "eV_Å²": {"r²SCAN": 376.0, "ZBL": 439.0}}, "Os on Ag": {"energy_in_the_laboratory_eV": 276, "eV_Å²": {"r²SCAN": 663.0, "ZBL": 774.0}}}}, {"energy_eV": 300, "area_Å²": {"r²SCAN": 3.42, "LDA": 3.4, "PBE0": 3.42, "ωB97M-V": 3.43, "ZBL": 3.85, "Kr–C": 3.35, "Molière": 3.73}, "formulas'_errors_in_%_of_r²SCAN's_area": {"ZBL": 12.5, "Kr–C": -2.1, "Molière": 9.0}, "nuclear_stopping": {"Ag on Os": {"energy_in_the_laboratory_eV": 470, "eV_Å²": {"r²SCAN": 743.0, "ZBL": 837.0}}, "Os on Ag": {"energy_in_the_laboratory_eV": 829, "eV_Å²": {"r²SCAN": 1310.0, "ZBL": 1480.0}}}}, {"energy_eV": 1000, "area_Å²": {"r²SCAN": 2.03, "LDA": 2.02, "PBE0": 2.03, "ωB97M-V": 2.03, "ZBL": 2.21, "Kr–C": 1.98, "Molière": 2.29}, "formulas'_errors_in_%_of_r²SCAN's_area": {"ZBL": 9.2, "Kr–C": -2.6, "Molière": 12.8}, "nuclear_stopping": {"Ag on Os": {"energy_in_the_laboratory_eV": 1567, "eV_Å²": {"r²SCAN": 1470.0, "ZBL": 1600.0}}, "Os on Ag": {"energy_in_the_laboratory_eV": 2764, "eV_Å²": {"r²SCAN": 2590.0, "ZBL": 2830.0}}}}, {"energy_eV": 3000, "area_Å²": {"r²SCAN": 1.15, "LDA": 1.15, "PBE0": 1.15, "ωB97M-V": 1.15, "ZBL": 1.24, "Kr–C": 1.12, "Molière": 1.33}, "formulas'_errors_in_%_of_r²SCAN's_area": {"ZBL": 7.7, "Kr–C": -2.9, "Molière": 15.2}, "nuclear_stopping": {"Ag on Os": {"energy_in_the_laboratory_eV": 4701, "eV_Å²": {"r²SCAN": 2500.0, "ZBL": 2700.0}}, "Os on Ag": {"energy_in_the_laboratory_eV": 8291, "eV_Å²": {"r²SCAN": 4420.0, "ZBL": 4760.0}}}}]}, "electronic_states": {"about": "In r²SCAN. The screening is the energy as a share of the bare nuclei's repulsion. The spin is the excess of electrons with one spin over those with the other, or 2S. Where S² is well over S(S + 1), the determinant mixes several spin states, and its spin needn't be the true ground state's. Other methods' spins are given where their lowest configuration's differs. A dipole is positive if the second atom's end is. The next configuration's energy is over the lowest's, and is given only where one that was run lies within 1 eV. It has to differ in its numbers of σ, π, δ or φ electrons, or of doubly filled orbitals.", "values": [{"distance_Å": 0.4, "screening": 0.062, "electrons": "43 σ, 50 π, 24 δ, 6 φ", "spin": 5, "S²": 8.76, "highest_filled_level_eV": -4.85, "dipole_D": -0.84, "starts_tried": 22}, {"distance_Å": 0.45, "screening": 0.0482, "electrons": "43 σ, 51 π, 24 δ, 5 φ", "spin": 3, "S²": 3.82, "highest_filled_level_eV": -3.68, "dipole_D": 1.12, "spin_in_other_methods": {"LDA": 1, "PBE0": 1, "ωB97M-V": 1, "Hartree–Fock": 1}, "next_configuration_eV": 0.17, "starts_tried": 14}, {"distance_Å": 0.5, "screening": 0.0381, "electrons": "43 σ, 52 π, 24 δ, 4 φ", "spin": 1, "S²": 0.75, "highest_filled_level_eV": -4.86, "dipole_D": -0.14, "next_configuration_eV": 0.5, "starts_tried": 13}, {"distance_Å": 0.6, "screening": 0.0249, "electrons": "44 σ, 51 π, 24 δ, 4 φ", "spin": 1, "S²": 1.71, "highest_filled_level_eV": -5.11, "dipole_D": 0.47, "next_configuration_eV": 0.53, "starts_tried": 17}, {"distance_Å": 0.7, "screening": 0.0166, "electrons": "45 σ, 50 π, 24 δ, 4 φ", "spin": 3, "S²": 3.76, "highest_filled_level_eV": -5.0, "dipole_D": 1.4, "spin_in_other_methods": {"LDA": 1}, "next_configuration_eV": 0.11, "starts_tried": 20}, {"distance_Å": 0.8, "screening": 0.011, "electrons": "45 σ, 50 π, 24 δ, 4 φ", "spin": 3, "S²": 3.76, "highest_filled_level_eV": -4.96, "dipole_D": 0.92, "next_configuration_eV": 0.51, "starts_tried": 21}, {"distance_Å": 0.9, "screening": 0.0074, "electrons": "45 σ, 50 π, 24 δ, 4 φ", "spin": 3, "S²": 3.76, "highest_filled_level_eV": -5.07, "dipole_D": 0.92, "next_configuration_eV": 0.87, "starts_tried": 18}, {"distance_Å": 1.0, "screening": 0.00502, "electrons": "45 σ, 50 π, 24 δ, 4 φ", "spin": 3, "S²": 3.76, "highest_filled_level_eV": -5.25, "dipole_D": 1.03, "starts_tried": 17}, {"distance_Å": 1.1, "screening": 0.00346, "electrons": "45 σ, 50 π, 24 δ, 4 φ", "spin": 3, "S²": 3.76, "highest_filled_level_eV": -5.36, "dipole_D": 1.1, "next_configuration_eV": 0.81, "starts_tried": 18}, {"distance_Å": 1.2, "screening": 0.00239, "electrons": "45 σ, 50 π, 24 δ, 4 φ", "spin": 3, "S²": 3.75, "highest_filled_level_eV": -5.04, "dipole_D": 1.36, "next_configuration_eV": 0.58, "starts_tried": 16}, {"distance_Å": 1.3, "screening": 0.00166, "electrons": "45 σ, 50 π, 24 δ, 4 φ", "spin": 3, "S²": 3.76, "highest_filled_level_eV": -4.76, "dipole_D": 1.26, "next_configuration_eV": 0.68, "starts_tried": 16}, {"distance_Å": 1.4, "screening": 0.00114, "electrons": "45 σ, 50 π, 24 δ, 4 φ", "spin": 3, "S²": 3.76, "highest_filled_level_eV": -4.76, "dipole_D": 0.65, "next_configuration_eV": 0.92, "starts_tried": 17}, {"distance_Å": 1.5, "screening": 0.000784, "electrons": "45 σ, 50 π, 24 δ, 4 φ", "spin": 3, "S²": 3.76, "highest_filled_level_eV": -4.71, "dipole_D": 0.21, "next_configuration_eV": 0.92, "starts_tried": 17}, {"distance_Å": 1.6, "screening": 0.000536, "electrons": "45 σ, 50 π, 24 δ, 4 φ", "spin": 3, "S²": 3.76, "highest_filled_level_eV": -4.39, "dipole_D": -0.05, "spin_in_other_methods": {"Hartree–Fock": 5}, "next_configuration_eV": 0.39, "starts_tried": 22}, {"distance_Å": 1.8, "screening": 0.000222, "electrons": "45 σ, 51 π, 23 δ, 4 φ", "spin": 3, "S²": 3.8, "highest_filled_level_eV": -3.92, "dipole_D": 0.0, "spin_in_other_methods": {"Hartree–Fock": 5, "MP2": 5, "CCSD(T)": 5}, "next_configuration_eV": 0.22, "starts_tried": 27}, {"distance_Å": 2.0, "screening": 5.38e-05, "electrons": "45 σ, 51 π, 23 δ, 4 φ", "spin": 3, "S²": 3.79, "highest_filled_level_eV": -4.0, "dipole_D": -0.57, "spin_in_other_methods": {"Hartree–Fock": 5}, "next_configuration_eV": 0.11, "starts_tried": 20}, {"distance_Å": 2.2, "screening": -2.98e-05, "electrons": "45 σ, 51 π, 23 δ, 4 φ", "spin": 3, "S²": 3.8, "highest_filled_level_eV": -3.98, "dipole_D": -0.95, "spin_in_other_methods": {"Hartree–Fock": 5}, "next_configuration_eV": 0.02, "starts_tried": 21}, {"distance_Å": 2.4, "screening": -6.62e-05, "electrons": "45 σ, 51 π, 23 δ, 4 φ", "spin": 3, "S²": 3.81, "highest_filled_level_eV": -3.97, "dipole_D": -1.24, "spin_in_other_methods": {"Hartree–Fock": 5}, "next_configuration_eV": 0.01, "starts_tried": 22}]}, "convergence_with_the_basis": [{"distance_Å": 0.5, "r²SCAN_eV": {"double_zeta": 3953.2, "triple_zeta": 3916.8, "quadruple_zeta": 3907.1}, "triple_over_quadruple_in_%": 0.2}, {"distance_Å": 1.0, "r²SCAN_eV": {"double_zeta": 264.1, "triple_zeta": 258.5, "quadruple_zeta": 256.4}, "triple_over_quadruple_in_%": 0.8}, {"distance_Å": 1.5, "r²SCAN_eV": {"double_zeta": 27.67, "triple_zeta": 26.89, "quadruple_zeta": 26.67}, "triple_over_quadruple_in_%": 0.8}, {"distance_Å": 2.0, "r²SCAN_eV": {"double_zeta": 1.442, "triple_zeta": 1.385, "quadruple_zeta": 1.365}, "triple_over_quadruple_in_%": 1.4}], "against_VASP": {"about": "How close VASP's PAW files can come. These are other runs than those above: r²SCAN without spin and with Fermi smearing of 0.3 eV, for the pair and its atoms, so that both codes treat spin and occupations alike. The values are free energies. VASP had its PBE-made files, a cubic box of 11 Å and the stated cutoff. Its error is against PySCF with all electrons, and includes those of its frozen cores, its overlapping spheres, its cutoff and its box, and that of PySCF's basis. The box's reached 3.5% in tests with Cs, at 3 eV. VASP's error is given as a percentage only where the all-electron repulsion is over 3 eV. A null is a run that didn't converge or finish, as VASP's may not where its spheres overlap far.", "values": [{"distance_Å": 1.1, "all_electrons_eV": 160.1, "VASP_eV": {"Ag and Os at 400 eV": 74.54, "Ag_pv and Os_pv at 400 eV": 187.0, "Ag_sv_GW and Os_sv_GW at 900 eV": 188.4}, "error_in_%": {"Ag and Os at 400 eV": -53.4, "Ag_pv and Os_pv at 400 eV": 16.8, "Ag_sv_GW and Os_sv_GW at 900 eV": 17.6}}, {"distance_Å": 1.2, "all_electrons_eV": 101.0, "VASP_eV": {"Ag and Os at 400 eV": 50.68, "Ag_pv and Os_pv at 400 eV": 120.6, "Ag_sv_GW and Os_sv_GW at 900 eV": 115.8}, "error_in_%": {"Ag and Os at 400 eV": -49.8, "Ag_pv and Os_pv at 400 eV": 19.3, "Ag_sv_GW and Os_sv_GW at 900 eV": 14.6}}, {"distance_Å": 1.3, "all_electrons_eV": 64.03, "VASP_eV": {"Ag and Os at 400 eV": 35.81, "Ag_pv and Os_pv at 400 eV": 76.63, "Ag_sv_GW and Os_sv_GW at 900 eV": 70.69}, "error_in_%": {"Ag and Os at 400 eV": -44.1, "Ag_pv and Os_pv at 400 eV": 19.7, "Ag_sv_GW and Os_sv_GW at 900 eV": 10.4}}, {"distance_Å": 1.4, "all_electrons_eV": 40.43, "VASP_eV": {"Ag and Os at 400 eV": 25.86, "Ag_pv and Os_pv at 400 eV": 48.03, "Ag_sv_GW and Os_sv_GW at 900 eV": 43.12}, "error_in_%": {"Ag and Os at 400 eV": -36.0, "Ag_pv and Os_pv at 400 eV": 18.8, "Ag_sv_GW and Os_sv_GW at 900 eV": 6.7}}, {"distance_Å": 1.5, "all_electrons_eV": 25.29, "VASP_eV": {"Ag and Os at 400 eV": 18.38, "Ag_pv and Os_pv at 400 eV": 29.67, "Ag_sv_GW and Os_sv_GW at 900 eV": 26.36}, "error_in_%": {"Ag and Os at 400 eV": -27.3, "Ag_pv and Os_pv at 400 eV": 17.3, "Ag_sv_GW and Os_sv_GW at 900 eV": 4.2}}, {"distance_Å": 1.6, "all_electrons_eV": 15.5, "VASP_eV": {"Ag and Os at 400 eV": 12.41, "Ag_pv and Os_pv at 400 eV": 17.91, "Ag_sv_GW and Os_sv_GW at 900 eV": 16.0}, "error_in_%": {"Ag and Os at 400 eV": -19.9, "Ag_pv and Os_pv at 400 eV": 15.5, "Ag_sv_GW and Os_sv_GW at 900 eV": 3.2}}, {"distance_Å": 1.8, "all_electrons_eV": 4.856, "VASP_eV": {"Ag and Os at 400 eV": 4.206, "Ag_pv and Os_pv at 400 eV": 5.507, "Ag_sv_GW and Os_sv_GW at 900 eV": 4.992}, "error_in_%": {"Ag and Os at 400 eV": -13.4, "Ag_pv and Os_pv at 400 eV": 13.4, "Ag_sv_GW and Os_sv_GW at 900 eV": 2.8}}, {"distance_Å": 2.0, "all_electrons_eV": 0.228, "VASP_eV": {"Ag and Os at 400 eV": 0.075, "Ag_pv and Os_pv at 400 eV": 0.398, "Ag_sv_GW and Os_sv_GW at 900 eV": 0.247}}, {"distance_Å": 2.2, "all_electrons_eV": -1.644, "VASP_eV": {"Ag and Os at 400 eV": -1.669, "Ag_pv and Os_pv at 400 eV": -1.591, "Ag_sv_GW and Os_sv_GW at 900 eV": -1.646}}, {"distance_Å": 2.4, "all_electrons_eV": -2.227, "VASP_eV": {"Ag and Os at 400 eV": -2.224, "Ag_pv and Os_pv at 400 eV": -2.199, "Ag_sv_GW and Os_sv_GW at 900 eV": -2.227}}]}, "run_times": ["a free atom's levels in PySCF, in r²SCAN and then Hartree–Fock, to choose its frozen core, 2 runs (1 atoms): 4 to 20 s each on 16 vCPUs (AMD EPYC).", "all-electron runs of a free atom in PySCF: a search of its configurations in r²SCAN, and then LDA, PBE0, ωB97M-V, Hartree–Fock, MP2 and CCSD(T), 2 runs (1 atoms): 29 to 340 s each on 16 vCPUs (AMD EPYC, Intel Xeon).", "all-electron runs of the pair at each distance in PySCF: a search of its configurations in r²SCAN, and then LDA, PBE0, ωB97M-V, Hartree–Fock, MP2 and CCSD(T) (2 atoms): 10,350 s on 32 vCPUs (AMD EPYC).", "a search of the pair's configurations, in all-electron Hartree–Fock in PySCF (2 atoms): 4,938 s on 32 vCPUs (Intel Xeon).", "all-electron runs of a free atom in PySCF, from each high-spin filling of its s and d orbitals: r²SCAN, LDA, PBE0, ωB97M-V, Hartree–Fock, MP2 and CCSD(T), 2 runs (1 atoms): 32 to 631 s each on 16 vCPUs (AMD EPYC, Intel Xeon).", "all-electron r²SCAN single points without spin in PySCF, of the pair and its atoms (2 atoms): 329 s on 16 vCPUs (Intel Xeon)."]}